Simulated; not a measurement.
{"formula": "BaSb(PO4)2", "space_group": "P-3", "property": "relaxed structure and formation energy", "method": {"name": "r²SCAN", "program": "dft", "known_error": "On oxides and halides in our tests, it missed measured formation enthalpies by 0.07 eV per atom and volumes by 1% on average. Its competing phases and elements may have used any of our builds. Put on one zero, their energies agreed within 0.13 meV per atom in nine of ten, but about one magnetic run in fifty ended in another state."}, "notes": ["A learned potential took the relaxation's first steps, and DFT finished it. No distortion of lower symmetry was looked for, except any that an order of spins or orbitals brings, so the crystal may be unstable against one.", "The values with spin–orbit coupling rest on a further run, with no atom moved and the spins started along c. All the others leave it out.", "The hull is built from a list of measured and predicted phases of these elements, in the same method. Most of those were relaxed by a learned potential and then loosely by DFT, which in a few left the potential's cell as it was.", "A label such as O1 counts that element's sites, in the structure's order.", "The formation energy is relative to bcc Ba, rhombohedral Sb, black P (measured enthalpies usually start from red P or else from white P, which lies higher) and O₂ molecules.", "Our list of phases has no other structure of this formula, so none was compared.", "Its gap is called direct or indirect in the zone of the magnetic cell, which is twice as large as the crystal's primitive cell and folds its bands.", "r²SCAN can choose the wrong magnetic order, or give one to a crystal that really has none."], "caution": "Some of these results are doubtful; see the notes after them.", "structure": {"cell": {"a": 4.948, "c": 7.962}, "sites": [["Ba", "1a", 0, 0, 0], ["Sb", "1b", 0, 0, 0.5], ["P", "2d", "1/3", "2/3", 0.2667], ["O", "2d", "1/3", "2/3", 0.0766], ["O", "6g", 0.0561, 0.3541, 0.3301]], "relaxed_in": "r²SCAN", "before_relaxation": {"source": "a calculated one from the Alexandria database", "space_group": "P-3", "cell": {"a": 5.035, "c": 8.085}, "sites": [["Ba", "1a", 0, 0, 0], ["Sb", "1b", 0, 0, 0.5], ["P", "2d", "1/3", "2/3", 0.2676], ["O", "2d", "1/3", "2/3", 0.0786], ["O", "6g", 0.0628, 0.3531, 0.3296]]}}, "values": {"formation_energy_eV_per_atom": -2.373, "energy_above_hull_meV_per_atom": 82, "cohesive_energy_eV_per_atom": 5.21, "band_gap_eV": 0.45, "gap_is_direct": false, "least_direct_gap_eV": 0.67, "density_g_per_cm3": 4.42, "volume_Å3_per_atom": 14.07, "magnetic_order": "antiferromagnetic", "kind_of_order_is_decided_in_this_method": false, "net_moment_μB_per_formula_unit": 0.0, "formation_energy_with_spin_orbit_eV_per_atom": -2.369, "band_gap_with_spin_orbit_eV": 0.45, "dimensions_of_bonding": 3, "is_polar": false, "nearest_neighbours_Å": {"P–O": 1.51, "Sb–O": 2.12, "Ba–O": 2.92}, "neighbours": {"Ba": "12 O (6 at 2.92 and 6 at 3.09 Å) [distorted BaO₁₂ cuboctahedron]", "Sb": "6 O at 2.12 Å [SbO₆ octahedron, angles 84 to 96°]", "P": "4 O (1 at 1.51 and 3 at 1.55 Å)", "O1": "1 P at 1.51 Å and 3 Ba at 2.92 Å", "O2": "1 P at 1.55 Å, 1 Sb at 2.12 Å (P–O–Sb 136°) and 1 Ba at 3.09 Å"}, "shortest_distances_of_other_pairs_Å": {"Ba–Sb": 3.98}, "lowest_mixture_of_other_formulas": [{"formula": "Ba2P2O7", "space_group": "Pnma", "share_of_atoms": 0.458, "formation_energy_eV_per_atom": -3.018, "structure_is_from": "the Materials Project"}, {"formula": "SbO(PO4)", "space_group": "C2/c", "share_of_atoms": 0.292, "formation_energy_eV_per_atom": -1.939, "structure_is_from": "the Materials Project"}, {"formula": "SbPO4", "space_group": "P2_1/m", "share_of_atoms": 0.25, "formation_energy_eV_per_atom": -2.025, "structure_is_from": "the Materials Project"}], "energy_above_that_mixture_meV_per_atom": 82}, "notes_on_the_results": {"notes": ["Through its 12 O, Ba shares faces with 2 Sb, and edges with 6 Ba and 6 P. Through its 6 O, Sb shares faces with 2 Ba, and corners with 6 P. Through its 4 O, P shares edges with 3 Ba, and corners with 3 Sb.", "The magnetic order is undecided, since the lowest states are too close to rank with confidence.", "The gap depends on the order: in r²SCAN and on the same k-points, another state, with a net moment of 1.0 μB per formula unit, has a gap that is 0.17 eV narrower.", "In r²SCAN, a gap as narrow as this crystal's is often half the real one, or less.", "By the formula's charges, its Sb has a partly filled s shell, so in the real crystal those ions may split into two valences, and have no moments. In our tests the lowest forms of BaBiO₃, SrBiO₃ and BiO₂ had two Bi sites and no moments."]}, "run_times": {"relaxation_and_ground_state": ["The learned potential PET-MAD, first guess at the structure, which DFT may not use (12 atoms): 10 s on 4 vCPUs (AMD EPYC).", "r²SCAN single point, 4 runs (12 atoms): from 7 s (150 k-points, light settings) to 11 s (144 k-points, spin-polarised, light settings) on 4 vCPUs (AMD EPYC), summing to 35 s.", "r²SCAN single point, 5 runs (spin-polarised): from 8 s (24 atoms, 75 k-points, light settings) to 17 s (24 atoms, 72 k-points, light settings) on 16 vCPUs (AMD EPYC), summing to 64 s.", "r²SCAN relaxation (12 atoms, 150 k-points, spin-polarised, 6 steps): 11 s on 16 vCPUs (AMD EPYC).", "r²SCAN single point with band energies, 3 runs (24 atoms, spin-polarised): from 12 s (50 k-points, bands at 10 k-points) to 31 s (144 k-points, bands at 86 k-points) on 16 vCPUs (AMD EPYC), summing to 65 s.", "r²SCAN+SOC single point with band energies (24 atoms, 50 k-points, bands at 10 k-points): 26 s on 16 vCPUs (AMD EPYC).", "Together these used 47 vCPU-minutes."]}}